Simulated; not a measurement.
{"formula": "La2Fe3", "space_group": "P-3m1", "property": "electric field gradients and quadrupole couplings", "method": {"name": "r²SCAN+rVV10", "program": "dft", "known_error": "In our tests on 74 crystals, none a known magnet or with a U, 83 quadrupole couplings lay typically 10% from the measured ones, but small ones can be far off, and in four salts with nearly degenerate d orbitals Fe's Mössbauer splittings were mostly 1.6 to 3 times too large."}, "notes": ["The gradients are for atoms at rest. Vzz is the tensor's principal value of largest size. A coupling is the size of eQVzz/h, for the isotope's tabulated quadrupole moment Q (Stone, IAEA, INDC(NDS)-0833, 2021). A site's number counts its element's sites in the structure's order.", "The gradients are those of the magnetic state, whose order, uneven filling of the orbitals or slight distortion can give a site a gradient or an asymmetry that the structure's symmetry forbids. Where it makes a site's atoms differ, the largest is given. An NQR line leaves out the hyperfine field of that order, which would split it.", "The remaining notes are on the crystal's structure and ground state.", "r²SCAN puts the magnetic metals Cr, Fe and Co too low in energy beside many of their compounds, so one that has been made can seem unstable, most of all where that element is among its competing phases.", "r²SCAN+rVV10 can give a metal moments that are too large, or that the real one lacks, and can choose the wrong order."], "caution": "Some of these results are doubtful; see the notes after them.", "values": {"sites": {"La": {"Vzz_1e21_V_per_m2": 6.81, "asymmetry": 0.0, "Vzz_axis": "along c (towards a neighbouring Fe)", "isotope": "139La", "quadrupole_coupling_size_MHz": 33.9, "highest_NQR_line_MHz": 7.27}, "Fe1": {"Vzz_1e21_V_per_m2": 7.99, "asymmetry": 0.0}, "Fe2": {"Vzz_1e21_V_per_m2": 7.96, "asymmetry": 0.0}}}, "structure": {"cell": {"a": 4.118, "c": 7.768}, "sites": [["La", "2d", "1/3", "2/3", 0.3106], ["Fe", "1a", 0, 0, 0], ["Fe", "2d", "1/3", "2/3", 0.9362]], "relaxed_in": "r²SCAN+rVV10", "starting_structure": "a calculated one from the Alexandria database"}, "ground_state": {"method": "r²SCAN+rVV10", "program": "dft", "energy_above_hull_meV_per_atom": 162, "magnetic_order": "antiferromagnetic"}, "notes_on_the_results": {"notes": ["At Fe1 and Fe2, a coarser mesh of k-points may change the gradient by up to a quarter, or by 0.04 × 10²¹ V/m² where it is small.", "The remaining notes are on the crystal's structure and ground state.", "The crystal's strongest bonds, judged by their lengths, formed layers before its relaxation, and now form a three-dimensional network."]}, "run_times": {"this_property": ["r²SCAN+rVV10 single point with electric field gradients, 2 runs (10 atoms, spin-polarised): 41 s (972 k-points) and 67 s (2,178 k-points) on 16 vCPUs (AMD EPYC)."]}}